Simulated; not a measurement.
{"formula": "C14H11N5", "space_group": "P-1", "property": "orbital make-up of the electronic states", "method": {"name": "r²SCAN+rVV10, with Löwdin's projections of the states", "program": "our DFT code", "known_error": "In our tests on 61 crystals, our DFT code and VASP agreed within 0.05 eV on a centre and 1 point on a share nine times in ten, but another choice of orbitals often changes a share by 10 to 60% of itself, and typically moves a centre by 0.1 eV, or by 0.3 for an early metal's d and 0.7 for a metal's p."}, "notes": ["Our DFT code projects the states on free atoms' orbitals, made orthogonal by Löwdin's method, and our own script averages over energy, so counts and shares are approximate.", "A shell's centre is the mean energy of the middle 80% of its filled states, over all its element's atoms, and its marks are the means around their 10% and 90% points. Its count includes its share of the bonds, so a formally empty shell has one too.", "Energies are from the valence-band top, and states are counted down to −12 eV. A shell may have gaps between its marks, so its centre is a mean and needn't be a level. Weight in a distant band can pull a mark far out, and the centre too.", "The shares of the highest filled and the lowest empty state are means over any states that are degenerate with them. Those within 0.3 eV can differ, since a flatter band nearby can outweigh that state.", "The rest of the states lies in shells that aren't named, such as most elements' outer s, or in no orbital, as between the atoms.", "The remaining notes are on the crystal's structure and ground state.", "In a crystal of molecules, the gap in r²SCAN+rVV10 was typically 35 to 45% narrower than by G₀W₀ in our tests."], "caution": "Some of these results are doubtful; see the notes after them.", "structure": {"cell": {"a": 7.842, "b": 8.433, "c": 9.457, "alpha": 107.97, "beta": 105.88, "gamma": 94.15}, "sites": [["C", "2i", 0.0426, 0.4356, 0.2625], ["C", "2i", 0.0544, 0.3045, 0.1357], ["C", "2i", 0.055, 0.8762, 0.1445], ["C", "2i", 0.0728, 0.7388, 0.012], ["C", "2i", 0.0966, 0.4719, 0.755], ["C", "2i", 0.1042, 0.9545, 0.7018], ["C", "2i", 0.1105, 0.0796, 0.8435], ["C", "2i", 0.1919, 0.0811, 0.3881], ["C", "2i", 0.214, 0.6441, 0.0291], ["C", "2i", 0.2246, 0.512, 0.9006], ["C", "2i", 0.347, 0.6686, 0.1745], ["C", "2i", 0.3472, 0.832, 0.5937], ["C", "2i", 0.3802, 0.0505, 0.8551], ["C", "2i", 0.4341, 0.6956, 0.6448], ["H", "2i", 0.1049, 0.368, 0.6564], ["H", "2i", 0.1433, 0.4648, 0.3757], ["H", "2i", 0.164, 0.234, 0.1498], ["H", "2i", 0.2334, 0.7791, 0.4868], ["H", "2i", 0.3168, 0.1476, 0.4795], ["H", "2i", 0.3317, 0.4389, 0.9167], ["H", "2i", 0.3355, 0.604, 0.6534], ["H", "2i", 0.4432, 0.9147, 0.5722], ["H", "2i", 0.4968, 0.6293, 0.5593], ["H", "2i", 0.4631, 0.2504, 0.2409], ["H", "2i", 0.475, 0.9381, 0.1087], ["N", "2i", 0.0422, 0.1288, 0.4158], ["N", "2i", 0.205, 0.9611, 0.2624], ["N", "2i", 0.2789, 0.9392, 0.7121], ["N", "2i", 0.2865, 0.1371, 0.9382], ["N", "2i", 0.4622, 0.6732, 0.2836]], "relaxed_in": "r²SCAN+rVV10", "starting_structure": "a measured one from the Crystallography Open Database"}, "values": {"filled_shells": {"C 2p": {"electrons_per_atom": 2.7, "centre_eV": -4.79, "lower_mark_eV": -9.6, "upper_mark_eV": -1.0}, "H 1s": {"electrons_per_atom": 0.7, "centre_eV": -5.28, "lower_mark_eV": -10.2, "upper_mark_eV": -2.6}, "N 2p": {"electrons_per_atom": 3.6, "centre_eV": -3.57, "lower_mark_eV": -9.3, "upper_mark_eV": -0.5}}, "shares_within_0.3_eV_of_the_valence_band_top_percent": {"N 2p": 47, "C 2p": 46, "the rest": 6}, "shares_within_0.3_eV_of_the_conduction_band_bottom_percent": {"C 2p": 73, "N 2p": 24, "the rest": 3}, "shares_of_the_highest_filled_state_percent": {"C 2p": 79, "N 2p": 20, "the rest": 1}, "shares_of_the_lowest_empty_state_percent": {"C 2p": 73, "N 2p": 23, "the rest": 3}}, "ground_state": {"method": "r²SCAN+rVV10", "program": "our DFT code", "energy_above_hull_meV_per_atom": 215, "magnetic_order": "none"}, "notes_on_the_results": {"notes": ["What a shell has below the lowest energy that is counted, as in the 2s bands of N, O and F, is left out, so its count can be short. That limit may run through a band here, so the marks and centres of H 1s may depend on it.", "The remaining notes are on the crystal's structure and ground state.", "Its volume ends 5% smaller than in the measured structure from which it began. The calculation leaves out thermal and zero-point expansion."]}, "run_times": {"this_property": ["Our DFT code, r²SCAN+rVV10 single point with density of states (60 atoms, 48 k-points, 392-point k-mesh for the density of states): 3.2 min on 16 vCPUs (Intel Xeon)."]}}